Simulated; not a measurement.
{"formula": "YSc2Ir3", "space_group": "P4/mmm", "property": "electric field gradients and quadrupole couplings", "method": {"name": "r²SCAN", "program": "dft", "known_error": "These runs use's own PAW data, which differ from the ground state's."}, "notes": ["The gradients are for atoms at rest. Vzz is the tensor's principal value of largest size. A coupling is the size of eQVzz/h, for the isotope's tabulated quadrupole moment Q (Stone, IAEA, INDC(NDS)-0833, 2021). A site's number counts its element's sites in the structure's order.", "Spin–orbit coupling is left out, which can move the gradients at and beside Ir. In our tests it moved some heavy elements' by next to nothing, and Bi's in Bi₂Se₃ by over half."], "caution": "Some of these results are doubtful; see the notes after them.", "values": {"sites": {"Y": {"Vzz_1e21_V_per_m2": -4.72, "asymmetry": 0.0}, "Sc": {"Vzz_1e21_V_per_m2": -0.59, "asymmetry": 0.0, "isotope": "45Sc", "quadrupole_coupling_size_MHz": 3.14, "highest_NQR_line_MHz": 0.673}, "Ir1": {"Vzz_1e21_V_per_m2": 4.53, "asymmetry": 0.0, "Vzz_axis": "along c", "isotope": "191Ir", "quadrupole_coupling_size_MHz": 89.5, "highest_NQR_line_MHz": 44.7}, "Ir2": {"Vzz_1e21_V_per_m2": 9.03, "asymmetry": 0.0, "Vzz_axis": "along c", "isotope": "191Ir", "quadrupole_coupling_size_MHz": 178, "highest_NQR_line_MHz": 89.1}}}, "structure": {"cell": {"a": 3.231, "c": 10.139}, "sites": [["Y", "1a", 0, 0, 0], ["Sc", "2g", 0, 0, 0.3399], ["Ir", "1d", 0.5, 0.5, 0.5], ["Ir", "2h", 0.5, 0.5, 0.1854]], "relaxed_in": "r²SCAN", "starting_structure": "a calculated one from the Alexandria database"}, "ground_state": {"method": "r²SCAN", "program": "dft", "energy_above_hull_meV_per_atom": 24, "magnetic_order": "none"}, "notes_on_the_results": {"notes": ["By Löwdin's projections in the DFT code, Ir1's d orbitals hold 8.14 electrons, and dxy + dx²−y² − (dxz + dyz)/2 − dz² is −0.05, with z along the axis of Vzz; Ir2's d orbitals hold 8.13 electrons, and dxy + dx²−y² − (dxz + dyz)/2 − dz² is −0.05, with z along the axis of Vzz. These counts move charge from anions to cations, so they compare only between sites with like neighbours, and to about 0.03 electron. A positive imbalance makes Vzz more positive, but uneven p orbitals, which aren't counted, often outweigh it.", "The gradient at Ir1 and Ir2 is less sure than the known error says.", "At Y and Sc, a coarser mesh of k-points may change the gradient by up to a quarter, or by 0.04 × 10²¹ V/m² where it is small."]}, "run_times": {"this_property": ["r²SCAN single point with electric field gradients (6 atoms, 3,888 k-points): 1.9 min on 4 vCPUs (Intel Xeon).", "r²SCAN single point with electric field gradients on a coarser k-mesh as a check (6 atoms, 1,800 k-points): 25 s on 4 vCPUs (Intel Xeon).", "r²SCAN single point (6 atoms, 864 k-points): 14 s on 4 vCPUs (AMD EPYC).", "Together these used 10 vCPU-minutes."]}}